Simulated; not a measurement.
{"formula": "Cu3WO6", "space_group": "Pa-3", "property": "effective masses", "method": {"name": "r²SCAN without spin–orbit coupling or phonons, as the bare bands' conductivity masses, averaged over each edge's carriers at 300 K", "program": "The DFT code and BoltzTraP2 26.3.1", "known_error": "We have no test on magnets or on bands as narrow as its electrons' and holes', whose masses depend strongly on the functional, and whose real carriers often hop as small polarons."}, "notes": ["The distance to the next band is the least at one k-point, among the states within 0.1 eV of the edge.", "The moments are held in their order, which a real crystal may have lost at 300 K. Another order, even of nearly the same energy, can halve or double a heavy mass.", "Coordinates of k are in the reciprocal axes of the conventional cell.", "The remaining notes are on the crystal's structure and ground state.", "r²SCAN can choose the wrong magnetic order, or give one to a crystal that really has none."], "caution": "Some of these results are doubtful; see the notes after them.", "values": {"electron_mass_mₑ": 8.6, "electron_density_of_states_mass_mₑ": 14, "effective_density_of_conduction_states_at_300_K_per_cm3": 1.4e+21, "conduction_bottom_at": "near k = (0.17, 0.17, 0.17)", "distance_to_the_next_conduction_band_of_its_spin_eV": 0.0, "hole_mass_mₑ": 49, "hole_density_of_states_mass_mₑ": 29, "effective_density_of_valence_states_at_300_K_per_cm3": 3.9e+21, "valence_top_at": "near k = (0.17, 0.17, 0.17)", "distance_to_the_next_valence_band_of_its_spin_eV": 0.0}, "structure": {"cell": {"a": 9.777}, "sites": [["Cu", "24d", 0.0969, 0.2481, 0.8602], ["W", "8c", 0.384, 0.384, 0.384], ["O", "24d", 0.0385, 0.1951, 0.5552], ["O", "24d", 0.09, 0.7193, 0.6965]], "relaxed_in": "r²SCAN", "starting_structure": "a measured one from the Crystallography Open Database"}, "ground_state": {"method": "r²SCAN", "program": "dft", "energy_above_hull_meV_per_atom": 32, "magnetic_order": "antiferromagnetic"}, "notes_on_the_results": {"notes": ["The gap of these bands, 1.18 eV, is well under HSE06's, 3.51, but HSE06 can overstate the gaps of such compounds, so either may be the nearer.", "The remaining notes are on the crystal's structure and ground state.", "Without a U, the gap in r²SCAN of a compound with moments on an open d shell can be several times too narrow."]}, "run_times": {"this_property": ["r²SCAN single point with band energies, 10 runs (80 atoms, 54 k-points, spin-polarised): from 97 s (bands at 2 k-points) to 9.4 min (bands at 108 k-points) on 16 vCPUs (AMD EPYC), summing to 68 min.", "BoltzTraP2, band interpolation and Boltzmann transport (80 atoms, 58 bands, 110 irreducible k-points): 7 s on 4 vCPUs (Intel Xeon).", "Together these used 18 vCPU-hours."]}}